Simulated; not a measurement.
{"fragment": "SiCl3CH3", "formula": "SiCH3Cl3", "face": "HfSi(210)", "about": "Part of a network of reactions for the thermal atomic layer deposition of HfSi on itself. The slab was cut from the crystal at rev-vdW-DF2's lattice (a = 6.878, b = 3.778, c = 5.234 Å), and is 6.0 Å thick, with its lowest 42% of atoms held and Si outermost. In rev-vdW-DF2 it had the lowest surface energy of 39 endings of 9 low-index faces that aren't polar, each in its smallest cell, at chemical potentials midway between those of the film's equilibria with its two neighbouring solids. In rev-vdW-DF2's tests of this slab with Cl, CO and an adatom, a finer k-mesh than the energies' moved an energy of adsorption by up to 0.004 eV (0.2%), a wider cell (where the site was the same) by 0.009 eV (0.5%), and more held layers by 0.07 eV (4.1%), where the percentages are of those energies' mean size.", "method": "Plane-wave PAW DFT. rev-vdW-DF2 made the structures and vibrations, from starts that learned potentials proposed, and r²SCAN+rVV10, optB88-vdW and RPBE are single points on those structures. optB88-vdW is close kin to rev-vdW-DF2, so their agreement shows little, and RPBE has no dispersion, so it binds large fragments too weakly. A star marks what is adsorbed. Each fragment is alone in its cell on a clean face, where a film that grows is crowded and rough. Energies are electronic, with no zero-point energy unless they say so. The slab is Hf24Si24, with its lowest 20 atoms held, in a cell of 1.07 nm² by 25 Å, with a dipole correction. Its k-mesh is 2×2 shifted for structures and 3×3 for energies, which are extrapolated from a Gaussian smearing of 0.2 eV. Each energy had a search for lower electronic states. rev-vdW-DF2's also tested for a magnet, and the other methods have spin only where it found one. Free molecules and solids were relaxed in rev-vdW-DF2 too, in cells and meshes of their own, and each method has one cutoff for them and the slab. Atoms count as bonded within 1.22 times the sum of their covalent radii plus 0.1 Å, and hollows of different stacking aren't told apart. Wavenumbers are with the slab held still, so by the reduced mass the stretch of a bond to one of its atoms is too low, by up to about half where that atom is much the lighter.", "search": "The learned potential PET-MAD relaxed 112 starts, which were made by bringing the free molecule down onto the face, so a form that lies behind a barrier isn't among them. It then tried 96 changes to the lowest. Another learned potential relaxed 144 more starts. DFT relaxed 5 of the proposed structures.", "known_errors": ["Against 9 binding energies of H, O and small molecules on Ru, Rh and Ir, derived from measurements, the mean absolute error was 0.33 eV (29% of the mean size) in rev-vdW-DF2, 0.49 (43%) in r²SCAN+rVV10, 0.33 (29%) in optB88-vdW and 0.29 (25%) in RPBE. In rev-vdW-DF2, all of them were too strong. RPBE's error is mostly that of NH₃ and two alkanes, which it binds too weakly or not at all. In rev-vdW-DF2, 7 differences between them of over 0.2 eV (0.61 on average) were 25% off, and 100% had the right sign. So rev-vdW-DF2 missed our pass mark (0.2 eV and 25%, with differences under 50% off and 85% right in sign). Trends between faces are barely tested. No measured case had a halogen, a precursor or a large ligand, or was on Mo or a compound.", "A random 75 early fragments were searched again, about three times as hard and from another seed. In rev-vdW-DF2 that found a state over 0.1 eV lower (3% of a mean formation energy) in 6 of them, by at most 0.8 eV. The larger ones among them had had about 50 to 65 starts on PET-MAD, where later ones have 112."], "adsorption_energy_eV": {"reaction": "SiCl3CH3(g) → SiCl3CH3*", "rev-vdW-DF2": -0.71, "r²SCAN+rVV10": -0.76, "optB88-vdW": -0.8, "RPBE": 0.13, "range": "0.93 eV, 155% of their mean size (0.09 eV without RPBE)", "signs": "differ, but only by RPBE's"}, "formation_energy_eV": {"reaction": "CH4(g) + SiH4(g) + 3 HCl(g) → SiCl3CH3* + 4 H2(g)", "rev-vdW-DF2": -3.09, "r²SCAN+rVV10": -3.25, "optB88-vdW": -3.26, "RPBE": -1.83, "range": "1.43 eV, 50% of their mean size (0.17 eV without RPBE)", "signs": "agree"}, "desorption": {"about": "Whole, by detailed balance with an ideal gas, assuming that every collision sticks with no barrier, on 15 sites a nm². It may react sooner. The adsorbate's atoms vibrate harmonically on a rigid slab, with imaginary modes and those under 50 cm⁻¹ raised to that, which understates the entropy of what is loosely bound.", "°C": [200, 300, 400], "rev-vdW-DF2_zero_point_change_on_adsorbing_eV": 0.01, "free_energy_of_adsorption_at_10_Pa_eV": {"rev-vdW-DF2": [0.52, 0.76, 1.0], "r²SCAN+rVV10": [0.47, 0.72, 0.96], "optB88-vdW": [0.43, 0.67, 0.91]}, "log10_rate_constant_per_s": {"rev-vdW-DF2": [9.3, 10.5, 11.2], "r²SCAN+rVV10": [8.9, 10.1, 10.9], "optB88-vdW": [8.4, 9.7, 10.6], "range": [0.9, 0.8, 0.6]}, "unbound_at_this_structure_or_too_weakly_bound_for_a_rate_in": ["RPBE"]}, "in_rev-vdW-DF2": {"bonded": "Cl to 1 Hf", "bonds_to_the_slab_Å": {"Cl6–Hf(s)": [2.78]}, "own_bonds_Å": {"C1–H2": 1.1, "C1–H3": 1.1, "C1–H4": 1.1, "C1–Si5": 1.84, "Si5–Cl6": 2.11, "Si5–Cl7": 2.05, "Si5–Cl8": 2.05}, "bader_charge_e": -0.1, "bader_charges_e": {"C1": -0.77, "H2": 0.06, "H3": 0.05, "H4": 0.05, "Si5": 2.79, "Cl6": -0.77, "Cl7": -0.73, "Cl8": -0.77}, "work_function_eV": {"clean": 4.4, "with_it": 3.84}, "d_band_centre_of_the_bonded_atoms_when_clean_eV": 1.36, "largest_move_of_a_slab_atom_Å": 0.08, "wavenumbers_cm-1": "23 27 34 51 65 81 146 151 171 204 211 218 398 499 552 739 787 796 1240 1387 1394 2933 3017 3036", "poses_and_their_eV_above_it_on_the_structures_mesh": [["Cl to 1 Hf", 0.0], ["Cl to 1 Hf", 0.02]], "structure_Å": "C1 0.00 0.00 3.78; H2 0.24 0.44 2.80; H3 0.90 -0.02 4.40; H4 -0.77 0.61 4.27; Si5 -0.63 -1.72 3.54; Cl6 -2.40 -1.72 2.39; Cl7 -1.19 -2.56 5.33; Cl8 0.73 -2.96 2.63; Hf(s) -2.17 -1.40 -0.36"}, "run_times": ["a search for a fragment's poses with the learned potential PET-MAD (56 atoms): 235 s on 16 vCPUs (AMD EPYC).", "relaxations with a learned potential, and not DFT (56 atoms): 22 s on one shared H100.", "rev-vdW-DF2 relaxation of a slab, 6 runs (48 to 56 atoms): 69 to 162 s each on 16 vCPUs (AMD EPYC, Intel Xeon).", "rev-vdW-DF2 single point on a slab, with a search for lower electronic states, 3 runs (48 to 56 atoms): 46 to 456 s each on 16 vCPUs (AMD EPYC, Intel Xeon).", "r²SCAN+rVV10 single point on a slab, with a search for lower electronic states, 2 runs (48 to 56 atoms): 94 to 129 s each on 16 vCPUs (AMD EPYC).", "optB88-vdW single point on a slab, with a search for lower electronic states, 2 runs (48 to 56 atoms): 42 to 55 s each on 16 vCPUs (AMD EPYC, Intel Xeon).", "RPBE single point on a slab, with a search for lower electronic states, 2 runs (48 to 56 atoms): 33 to 80 s each on 16 vCPUs (AMD EPYC, Intel Xeon).", "rev-vdW-DF2 force constants of an adsorbate by finite differences in the DFT code, 2 runs (56 atoms): 387 to 580 s each on 16 vCPUs (AMD EPYC, Intel Xeon)."]}